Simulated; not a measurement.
{"formula": "ZrOS", "space_group": "P4/nmm", "property": "Seebeck coefficient against doping and temperature", "of": {"carriers": "holes"}, "method": {"name": "Boltzmann equation at a constant relaxation time, on HSE06's bands with spin–orbit coupling, as our own script fitted them to its levels and r²SCAN's", "program": "The DFT code and BoltzTraP2 26.3.1", "known_error": "In our only tests with gaps over 1 eV in r²SCAN, on three oxides and TiCoSb, whose gaps reach 2.2 eV, it fell short of all 14 measured coefficients, typically by a third."}, "notes": ["BoltzTraP2 interpolated the bands from 103 k-points that symmetry leaves distinct, and misses further points near the edges by about 1 meV.", "Each mass is that of one parabolic band with as many holes and the same conductivity or Seebeck coefficient.", "The values without an axis are for grains of all orientations side by side.", "While one sign of carrier conducts, the coefficient depends on how the relaxation time changes with energy, and not on its length. The second set of values has scattering in proportion to the density of states, which in doped crystals missed measurements by more, nearly always falling short, and sometimes had the wrong sign.", "Doping only moves the Fermi level in the static crystal's bands, which is crude at 10²¹ per cm³. Phonon drag and polarons are left out, and whether the crystal can be so doped or so heated isn't calculated.", "The remaining notes are on the crystal's structure and ground state.", "A real form can lie above another if it is made at high pressure or temperature. DFT can also misrank two forms, as r²SCAN puts rutile above anatase, and hcp Co above bcc.", "The gap in r²SCAN is typically 20 to 30% too narrow, by our tests."], "caution": "Some of these results are doubtful; see the notes after them.", "values": {"net_doping_per_cm3": [1e+18, 1e+19, 1e+20, 1e+21], "seebeck_coefficient_microvolt_per_K": {"300 K": [438, 250, 116, 34], "600 K": [568, 373, 198, 68], "900 K": [638, 441, 253, 100]}, "seebeck_coefficient_with_scattering_by_density_of_states_microvolt_per_K": {"300 K": [360, 174, 53, 2], "600 K": [473, 279, 118, 14], "900 K": [544, 348, 167, 31]}, "seebeck_coefficient_by_axis_microvolt_per_K": {"a": {"300 K": [436, 248, 116, 36], "600 K": [568, 373, 199, 71], "900 K": [641, 444, 256, 104]}, "c": {"300 K": [449, 260, 116, 22], "600 K": [566, 371, 190, 47], "900 K": [626, 429, 238, 80]}}, "conductivity_over_relaxation_time_1e18_per_ohm_m_s": {"300 K": [0.047, 0.45, 4.1, 36], "600 K": [0.042, 0.42, 4.0, 34], "900 K": [0.039, 0.39, 3.8, 31]}, "conductivity_over_relaxation_time_by_axis_1e18_per_ohm_m_s": {"a": {"300 K": [0.058, 0.56, 5.0, 45], "600 K": [0.052, 0.51, 5.0, 43], "900 K": [0.048, 0.48, 4.7, 40]}, "c": {"300 K": [0.024, 0.24, 2.3, 17], "600 K": [0.023, 0.23, 2.2, 15], "900 K": [0.02, 0.2, 2.0, 14]}}, "undoped_seebeck_coefficient_microvolt_per_K": {"900 K": -247}, "undoped_seebeck_coefficient_with_scattering_by_density_of_states_microvolt_per_K": {"900 K": -676}, "undoped_seebeck_coefficient_by_axis_microvolt_per_K": {"a": {"900 K": -246}, "c": {"900 K": -247}}, "undoped_conductivity_over_relaxation_time_1e18_per_ohm_m_s": {"900 K": 0.00021}, "undoped_conductivity_over_relaxation_time_by_axis_1e18_per_ohm_m_s": {"a": {"900 K": 0.00026}, "c": {"900 K": 0.00011}}, "undoped_carriers_of_each_sign_per_cm3": {"900 K": 2000000000000000.0}, "fermi_level_below_the_valence_band_top_eV": {"300 K": [-0.06, 0.0, 0.1, 0.35], "600 K": [-0.19, -0.07, 0.07, 0.33], "900 K": [-0.36, -0.18, 0.02, 0.31]}, "conductivity_mass_in_electron_masses": {"300 K": [0.6, 0.62, 0.69, 0.78], "600 K": [0.67, 0.67, 0.7, 0.83], "900 K": [0.72, 0.73, 0.74, 0.9]}, "seebeck_mass_in_electron_masses": {"300 K": [0.65, 0.68, 0.93, 1.1], "600 K": [0.89, 0.91, 1.0, 1.2], "900 K": [1.0, 1.0, 1.1, 1.2]}, "highest_power_factor_over_relaxation_time_1e10_W_per_m_K2_s": {"300 K": 6.6, "600 K": 20, "900 K": 34}, "doping_at_that_power_factor_per_cm3": {"300 K": 3e+20, "600 K": 3e+20, "900 K": 5e+20}, "seebeck_coefficient_at_that_power_factor_microvolt_per_K": {"300 K": 80, "600 K": 121, "900 K": 140}, "with_a_coefficient_of_at_least_100_microvolt_per_K": {"highest_power_factor_over_relaxation_time_1e10_W_per_m_K2_s": {"300 K": 6.1}, "doping_at_that_power_factor_per_cm3": {"300 K": 1e+20}, "seebeck_coefficient_at_that_power_factor_microvolt_per_K": {"300 K": 101}}, "gap_of_these_bands_eV": 1.6}, "structure": {"origin_choice": 2, "cell": {"a": 3.601, "c": 6.377}, "sites": [["Zr", "2c", 0.25, 0.25, 0.1958], ["O", "2a", 0.75, 0.25, 0], ["S", "2c", 0.25, 0.25, 0.6288]], "relaxed_in": "r²SCAN", "starting_structure": "a calculated one from the Materials Project"}, "ground_state": {"method": "r²SCAN", "program": "dft", "energy_above_hull_meV_per_atom": 29, "magnetic_order": "none"}, "notes_on_the_results": {"notes": ["The bands are r²SCAN's, corrected by a fit to HSE06's own levels at 63 k-points. Near the edges the fit misses a point that is left out of it by about 2 meV, on average.", "The bands have a gap of 1.60 eV, against a gap of 1.14 eV in r²SCAN with spin–orbit coupling.", "Within 0.3 eV of their top, the valence bands have maxima at Γ (one valley) and at Γ (one valley, 0.11 eV lower).", "The undoped values hang on the gap, and the coefficient above all on the assumption that electrons and holes have the same relaxation time. At 900 K they hold only for a perfect crystal, since a real one's defects can outnumber so few carriers. At 900 K the coefficient can be tens of μV/K off, since the sums count no state over 18 kT from the Fermi level. At 300 and 600 K the gap is too wide for the sums to give them.", "The highest power factor is sought among the dopings of 10¹⁷ to 10²¹ per cm³ that give the coefficient the carriers' own sign, and leave the Fermi level within 0.5 eV of the gap. At 300 K its coefficient is under 100 μV/K in size, so the carriers' own conduction of heat would leave a poor thermoelectric.", "The remaining notes are on the crystal's structure and ground state.", "The crystal lies 29 meV per atom above another structure of this formula, a measured one (COD 9009070) in space group P2_13."]}, "run_times": {"this_property": ["r²SCAN+SOC single point with band energies, 4 runs (6 atoms, 100 k-points): from 8 s (bands at 43 k-points) to 12 s (bands at 54 k-points) on 4 vCPUs (AMD EPYC), summing to 38 s.", "Gaussian-process model of a hybrid's correction to the bands, 3 runs: 1 s each on 4 vCPUs (AMD EPYC), summing to 3 s.", "HSE06+SOC single point with band energies, 2 runs (6 atoms, 108 k-points, light settings): 30 s (bands at 19 k-points) and 32 s (bands at 24 k-points) on 16 vCPUs (AMD EPYC).", "BoltzTraP2, band interpolation and Boltzmann transport (6 atoms, 5 bands, 103 irreducible k-points): 4 s on 4 vCPUs (AMD EPYC).", "BoltzTraP2, band interpolation and search for valleys (6 atoms, 5 bands, 103 irreducible k-points): 3 s on 4 vCPUs (AMD EPYC).", "Together these used 20 vCPU-minutes."]}}